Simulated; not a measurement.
{"formula": "BaMn2Bi2", "space_group": "I4/mmm", "property": "magnetic ground state among collinear orders", "method": {"name": "r²SCAN+rVV10", "program": "dft", "known_error": "On insulators without a U in our tests, it told rightly whether a magnet has a net moment or is an antiferromagnet in 124 of 135, missed measured ordered moments by 0.4 μB on average, and gave an order to 9 of 22 that really have none. Its competing phases and elements may have used one too. Put on one zero, their energies agreed within 0.13 meV per atom in nine of ten, but about one magnetic run in fifty ended in another state."}, "notes": ["The moments are spins alone, and a site's is that within a sphere whose radius is about 0.4 of its atom's shortest bond.", "The values with spin–orbit coupling rest on a further run, with no atom moved and the spins started along c. All the others leave it out.", "The ground state's two gaps alone don't show whether spin–orbit coupling has inverted the bands.", "Without spin–orbit coupling, the gap in r²SCAN+rVV10 of a compound of Pb, Bi or Po can be far wider than the real one, as it is in PbTe and Bi₂Te₃.", "With spin–orbit coupling a gap in r²SCAN+rVV10 is usually too narrow, unless the bands are inverted, so it needn't be nearer the real one than the gap without."], "caution": "Some of these results are doubtful; see the notes after them.", "values": {"magnetic_order": "antiferromagnetic", "kind_of_order_is_decided_in_this_method": true, "net_moment_μB_per_formula_unit": 0.0, "site_moments_μB": {"Mn": [4.25, -4.25]}, "with_spin_orbit": {"sizes_of_spin_moments_μB": {"Mn": 4.25}}, "without_it_on_the_same_k_points": {"sizes_of_spin_moments_μB": {"Mn": 4.25}}, "list_of_orders": [{"order": "the ground state's order (spins opposed in all of the Mn–Mn pairs at 3.22 Å and all at 7.16 Å)", "energy_meV_per_magnetic_atom": -244}, {"order": "spins opposed in all of the Mn–Mn pairs at 3.22 Å and none at 7.16 Å", "energy_meV_per_magnetic_atom": -230}, {"order": "spins opposed in half of the Mn–Mn pairs at 3.22 Å and all at 7.16 Å", "energy_meV_per_magnetic_atom": -181}, {"order": "spins opposed in half of the Mn–Mn pairs at 3.22 Å and none at 7.16 Å", "energy_meV_per_magnetic_atom": -169}, {"order": "parallel spins", "energy_meV_per_magnetic_atom": 0}]}, "structure": {"cell": {"a": 4.479, "c": 14.611}, "sites": [["Ba", "2a", 0, 0, 0], ["Mn", "4d", 0, 0.5, 0.25], ["Bi", "4e", 0, 0, 0.3679]], "relaxed_in": "r²SCAN+rVV10", "starting_structure": "a calculated one from the Materials Project"}, "measured": ["The measured magnetic order is antiferromagnetic, in a G-type pattern, at 4 K, by neutron diffraction, on a single crystal (Calder et al., arXiv:1310.7317, 2013).", "The measured ordered moment of its Mn atoms is 3.83 μB, at 4 K, by neutron diffraction, on a single crystal (Calder et al., arXiv:1310.7317, 2013).", "A real order can be non-collinear, or repeat over a longer distance than any of the few arrangements that are calculated.", "An ordered moment that is measured by neutrons includes the orbital part, and in an antiferromagnet is lowered by zero-point fluctuations of the spins, while a calculated one is the spin within a sphere."], "ground_state": {"method": "r²SCAN+rVV10", "program": "dft", "energy_above_hull_meV_per_atom": 0}, "notes_on_the_results": {"notes": ["By their coarse meshes of k-points, the list's energies can be several meV off.", "Spins are opposed in all of the Mn–Mn pairs at 3.17 Å and in none at 4.48 Å. The spins form alternating (101) layers, 2.1 Å apart.", "This is the lowest state found from seven collinear starts. The list's distances and energies, per Mn, are from rougher runs with fewer k-points, on the structure relaxed from parallel spins. With the two compared states relaxed and with the full k-points, this state lies 260 meV per Mn below parallel spins. The list leaves out further states, from −148 up. In the list, the states at −169 and 0 are metals."]}}